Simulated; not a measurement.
{"formula": "WSe2", "space_group": "P-6m2", "property": "Seebeck coefficient against doping and temperature", "of": {"carriers": "electrons"}, "method": {"name": "Boltzmann equation at a constant relaxation time, on r²SCAN's bands with spin–orbit coupling and without rVV10", "program": "The DFT code and BoltzTraP2 26.3.1", "known_error": "In our only tests with gaps over 1 eV in r²SCAN, on three oxides and TiCoSb, whose gaps reach 2.2 eV, it fell short of all 14 measured coefficients, typically by a third. Our checks add no k-points between the lines that a note describes, so a value can occasionally be off by several times what they show, above all where many bands cross near an edge, as in a supercell."}, "notes": ["Each mass is that of one parabolic band with as many electrons and the same conductivity or Seebeck coefficient. Those are of the electrons alone, and count the undoped crystal's own among them.", "The values without an axis are for grains of all orientations side by side.", "While one sign of carrier conducts, the coefficient depends on how the relaxation time changes with energy, and not on its length. The second set of values has scattering in proportion to the density of states, which in doped crystals missed measurements by more, nearly always falling short, and sometimes had the wrong sign.", "Doping only moves the Fermi level in the static crystal's bands, which is crude at 10²¹ per cm³. Phonon drag and polarons are left out, and whether the crystal can be so doped or so heated isn't calculated.", "The remaining notes are on the crystal's structure and ground state.", "The gap in r²SCAN+rVV10 is typically 20 to 30% too narrow, by our tests."], "caution": "Some of these results are doubtful; see the notes after them.", "values": {"net_doping_per_cm3": [1e+18, 1e+19, 1e+20, 1e+21], "seebeck_coefficient_microvolt_per_K": {"300 K": [-550, -354, -177, -62], "600 K": [-660, -462, -271, -117], "900 K": [-688, -526, -332, -158]}, "seebeck_coefficient_with_scattering_by_density_of_states_microvolt_per_K": {"300 K": [-468, -273, -110, -20], "600 K": [-580, -382, -196, -56], "900 K": [-586, -445, -253, -89]}, "seebeck_coefficient_by_axis_microvolt_per_K": {"a": {"300 K": [-556, -361, -184, -65], "600 K": [-669, -472, -280, -121], "900 K": [-688, -533, -338, -160]}, "c": {"300 K": [-534, -338, -157, -49], "600 K": [-631, -434, -242, -100], "900 K": [-685, -501, -307, -146]}}, "conductivity_over_relaxation_time_1e18_per_ohm_m_s": {"300 K": [0.049, 0.48, 4.6, 37], "600 K": [0.042, 0.42, 4.1, 36], "900 K": [0.039, 0.37, 3.7, 33]}, "conductivity_over_relaxation_time_by_axis_1e18_per_ohm_m_s": {"a": {"300 K": [0.051, 0.51, 5.0, 45], "600 K": [0.048, 0.48, 4.7, 44], "900 K": [0.046, 0.44, 4.4, 41]}, "c": {"300 K": [0.043, 0.43, 3.9, 20], "600 K": [0.031, 0.31, 2.9, 20], "900 K": [0.025, 0.24, 2.3, 18]}}, "undoped_seebeck_coefficient_microvolt_per_K": {"600 K": -195, "900 K": -115}, "undoped_seebeck_coefficient_with_scattering_by_density_of_states_microvolt_per_K": {"600 K": 87, "900 K": 120}, "undoped_seebeck_coefficient_by_axis_microvolt_per_K": {"a": {"600 K": -84, "900 K": -47}, "c": {"600 K": -709, "900 K": -500}}, "undoped_conductivity_over_relaxation_time_1e18_per_ohm_m_s": {"600 K": 0.00015, "900 K": 0.011}, "undoped_conductivity_over_relaxation_time_by_axis_1e18_per_ohm_m_s": {"a": {"600 K": 0.00018, "900 K": 0.014}, "c": {"600 K": 8e-05, "900 K": 0.0051}}, "undoped_carriers_of_each_sign_per_cm3": {"600 K": 2000000000000000.0, "900 K": 1.7e+17}, "fermi_level_above_the_conduction_band_bottom_eV": {"300 K": [-0.09, -0.03, 0.04, 0.19], "600 K": [-0.26, -0.14, -0.01, 0.17], "900 K": [-0.45, -0.27, -0.08, 0.14]}, "conductivity_mass_in_electron_masses": {"300 K": [0.58, 0.58, 0.61, 0.77], "600 K": [0.67, 0.67, 0.68, 0.79], "900 K": [0.75, 0.75, 0.76, 0.85]}, "seebeck_mass_in_electron_masses": {"300 K": [1.5, 1.6, 1.7, 2.1], "600 K": [1.8, 1.8, 1.9, 2.2], "900 K": [2.0, 2.0, 2.0, 2.2]}, "highest_power_factor_over_relaxation_time_1e10_W_per_m_K2_s": {"300 K": 15, "600 K": 49, "900 K": 82}, "doping_at_that_power_factor_per_cm3": {"300 K": 2e+20, "600 K": 1e+21, "900 K": 1e+21}, "seebeck_coefficient_at_that_power_factor_microvolt_per_K": {"300 K": -134, "600 K": -117, "900 K": -158}, "gap_of_these_bands_eV": 1.13}, "structure": {"cell": {"a": 3.299, "c": 20.329}, "sites": [["W", "1a", 0, 0, 0], ["W", "2h", "1/3", "2/3", 0.3234], ["Se", "2g", 0, 0, 0.2415], ["Se", "2g", 0, 0, 0.4053], ["Se", "2h", "1/3", "2/3", 0.0819]], "relaxed_in": "r²SCAN+rVV10", "starting_structure": "a calculated one from the Alexandria database"}, "ground_state": {"method": "r²SCAN+rVV10", "program": "dft", "energy_above_hull_meV_per_atom": 9, "magnetic_order": "none"}, "notes_on_the_results": {"notes": ["The undoped crystal's own electrons and holes change the coefficient by 10 μV/K or more up to 10¹⁸ per cm³ at 900 K, and the second set's often at heavier doping and lower temperature too. Those values hang on the gap, and on giving electrons and holes the same relaxation time. r²SCAN usually makes a gap too narrow. HSE06 gives these bands a gap of 1.46 eV.", "The bands have a gap of 1.13 eV, against a gap of 1.23 eV without spin–orbit coupling.", "The sums count the calculated bands' states within 1.2 eV of the band edges, with BoltzTraP2's limit on the Fermi function's argument (fd._FD_XMAX) set to 60. For the second set, our script finds the mean squared velocity at each energy in bins of 0.005 meV, on up to eight randomly shifted k-meshes.", "BoltzTraP2 interpolated the bands from 416 k-points that symmetry leaves distinct, and misses further points near the edges by about 1 meV. The crystal's lattice planes lie up to 20.3 Å apart, so each k-point near a band edge was put on a line of 16 across the zone, at right angles to those planes. As a check, the sums were repeated with lines of half as many, and with a Fourier series that is smoother from one line to the next, each time with other random shifts. That changes the given tables of Seebeck coefficients and conductivities by 4% or less, with a coefficient's size taken as at least 86 μV/K and at most 500.", "The undoped values hang on the gap, and the coefficient above all on the assumption that electrons and holes have the same relaxation time. At 600 and 900 K the two sets disagree even in its sign, so the bands alone don't settle it. At 600 K they hold only for a perfect crystal, since a real one's defects can outnumber so few carriers. At 300 K so few carriers cross the gap that they aren't given.", "The highest power factor is sought among the dopings of 10¹⁷ to 10²¹ per cm³ that give the coefficient the carriers' own sign, and leave the Fermi level within 0.5 eV of the gap. At 600 and 900 K it is still rising at one of those limits.", "The remaining notes are on the crystal's structure and ground state.", "The crystal lies 9 meV per atom above another structure of this formula, a measured one (COD 9012193) in space group P6_3/mmc."]}, "run_times": {"this_property": ["r²SCAN single point, 2 runs (9 atoms): 9 s (98 k-points) and 14 s (242 k-points) on 4 vCPUs (AMD EPYC).", "r²SCAN single point with band energies, 3 runs (9 atoms, 98 k-points): from 12 s (bands at 14 k-points) to 22 s (bands at 53 k-points) on 4 vCPUs (AMD EPYC), summing to 50 s.", "r²SCAN+SOC single point with band energies, 3 runs (9 atoms, 98 k-points): from 14 s (bands at 27 k-points) to 32 s (bands at 94 k-points) on 16 vCPUs (AMD EPYC), summing to 62 s.", "r²SCAN+SOC single point with band energies, 2 runs (9 atoms, 98 k-points): 8.7 min (bands at 154 k-points) and 13 min (bands at 155 k-points) on 4 vCPUs (Intel Xeon).", "BoltzTraP2, band interpolation and Boltzmann transport, 3 runs (9 atoms, 20 bands): from 32 s (232 irreducible k-points) to 84 s (416 irreducible k-points) on 4 vCPUs (AMD EPYC), summing to 3.1 min.", "Together these used 2.0 vCPU-hours."]}}